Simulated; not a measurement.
{"formula": "Hf12TiN7", "space_group": "R-3", "property": "plasma frequency and Fermi velocity", "method": {"name": "r²SCAN", "program": "The DFT code and BoltzTraP2 26.3.1", "known_error": "In our tests on 28 metals, its plasma frequencies missed the measured ones by 13% in the median and were mostly too high, most of all in the magnets Fe and FeSn, at 1.7 and 2.6 times the measured."}, "notes": ["BoltzTraP2 interpolated the bands from 950 irreducible k-points. The sums over the Fermi surface are at 300 K, without spin–orbit coupling. The plasma frequency is Drude's, unscreened. All electrons are taken to have one mean free path λ, which isn't calculated. Correlations that make electrons heavier are left out."], "structure": {"cell": {"a": 11.445, "c": 7.833}, "sites": [["Hf", "18f", 0.0268, 0.4378, 0.6622], ["Hf", "18f", 0.0532, 0.8781, 0.3292], ["Ti", "3a", 0, 0, 0], ["N", "3b", 0, 0, 0.5], ["N", "18f", 0.0511, 0.8757, 0.837]], "relaxed_in": "r²SCAN", "starting_structure": "a calculated one from the Alexandria database"}, "values": {"plasma_frequency_eV": 2.15, "rms_fermi_velocity_1e5_m_per_s": 2.2, "resistivity_times_mean_free_path_1e-16_ohm_m2": 25.1, "lowest_plasma_frequency_eV": 2.03, "highest_plasma_frequency_eV": 2.39, "resistivity_times_mean_free_path_along_best_axis_1e-16_ohm_m2": 20.5, "resistivity_times_mean_free_path_along_worst_axis_1e-16_ohm_m2": 28.2}, "ground_state": {"method": "r²SCAN", "program": "dft", "energy_above_hull_meV_per_atom": 114, "magnetic_order": "none"}, "notes_on_the_results": {"notes": ["The plasma frequency is 2.03 eV in the ab plane and 2.39 along c, with a root mean square of 2.15. On their own k-mesh, these sums have 0.54 states per eV and atom at the Fermi level.", "The resistivity times λ is 28.2 × 10⁻¹⁶ Ω m² in the ab plane and 20.5 along c, with a harmonic mean of 25.1."]}, "run_times": {"this_property": ["r²SCAN single point with band energies, 7 runs (20 atoms, 176 k-points): from 12 s (bands at 44 k-points) to 1.8 min (bands at 320 k-points) on 16 vCPUs, summing to 7.5 min.", "BoltzTraP2, band interpolation and Boltzmann transport, 4 runs (20 atoms, 8 bands): from 4 s (44 irreducible k-points) to 7 s (950 irreducible k-points) on 4 vCPUs (AMD EPYC), summing to 20 s.", "Together these used 2.0 vCPU-hours."]}}